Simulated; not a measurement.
{"formula": "Ag2Al2TeSe3", "space_group": "C2", "property": "surface energy and band edges", "of": {"face": "(2 0 -1)", "terminations": ["Se, with Al at 0.43 Å beneath it as cut", "Ag, with Se at 0.57 Å beneath it as cut"]}, "method": {"name": "r²SCAN+rVV10 on a slab, with HSE06 for the band edges that are marked so", "program": "dft", "known_error": "In our tests on ten faces, ionisation energies were on average 0.4 eV off in HSE06 and 0.8 in r²SCAN, and up to 1.1 and 1.7 too low (MgO), and seven faces' affinities 0.3 and 0.4 eV off on average, and up to 0.9 and 1.2; the surface energy is untested."}, "notes": ["The cut breaks 5.2 Ag–Se (2.67 Å), 2.6 Ag–Te (2.76 Å) and 2.6 Al–Se (2.40 Å) bonds per nm², for the two new faces together.", "The slab's two sides differ, so its energy and stress are their means, and any pair of numbers is in the order of the terminations.", "The slab is bare and stoichiometric. A learned potential (PET-OMat) chose its cut and starting positions, from which r²SCAN+rVV10 relaxed it, with its middle held. A reconstruction may have been missed.", "The values leave out spin–orbit coupling.", "The remaining notes are on the crystal's structure and ground state.", "r²SCAN+rVV10 puts Cu's and Ag's filled d levels too high, so such a compound's gap is typically 0.6 to 1.1 eV too narrow, and can close."], "caution": "Some of these results are doubtful; see the notes after them.", "values": {"mean_surface_energy_J_per_m2": 0.49, "ionisation_energy_eV": [5.88, 5.66], "electron_affinity_eV": [4.2, 3.98], "ionisation_energy_hse06_eV": [6.22, 5.97], "electron_affinity_hse06_eV": [4.03, 3.78], "mean_tensile_surface_stress_averaged_over_directions_N_per_m": 0.0, "outer_atoms_move_out_from_slab_middle_A": [{"Se": -0.15}, {"Ag": -0.93}]}, "structure": {"cell": {"a": 12.573, "b": 6.013, "c": 6.137, "beta": 117.71}, "sites": [["Ag", "4c", 0.133, 0, 0.873], ["Al", "4c", 0.129, 0.5251, 0.3892], ["Te", "2a", 0, 0.2886, 0], ["Se", "2b", 0, 0.7369, 0.5], ["Se", "4c", 0.2495, 0.2697, 0.7107]], "relaxed_in": "r²SCAN+rVV10", "starting_structure": "a calculated one from the Open Quantum Materials Database", "slab": {"atoms": 32, "thickness_A": 21.3, "surface_cell": {"a": 6.01, "b": 7.1, "gamma": 64.9}}}, "ground_state": {"method": "r²SCAN+rVV10", "program": "dft", "energy_above_hull_meV_per_atom": 29, "magnetic_order": "none"}, "notes_on_the_results": {"notes": ["Relaxing forms new Ag–Ag bonds of 2.91 Å.", "It moves Ag atoms by up to 1.2 Å, so the values are of a face that has rearranged, and may no longer end as it was cut."]}, "run_times": {"this_property": ["The learned potential PET-OMat, first guess at the structure, which DFT may not use (8 atoms): 16 s on 4 vCPUs (AMD EPYC).", "The learned potential PET-OMat, screening and relaxations of candidate slabs, 3 runs (at most 128 atoms): from 64 s (1 face) to 5.7 min (15 faces) on 16 vCPUs (AMD EPYC), summing to 8.2 min.", "r²SCAN+rVV10 single point, 12 runs (12 k-points, cell with vacuum): from 17 s (24 atoms) to 36 s (32 atoms) on 16 vCPUs (AMD EPYC), summing to 5.6 min.", "r²SCAN+rVV10 single point, 7 runs: from 16 s (8 atoms, 60 k-points) to 35 s (24 atoms, 4 k-points, cell with vacuum) on 4 vCPUs (AMD EPYC), summing to 3.0 min.", "r²SCAN+rVV10 relaxation in a fixed cell, 8 runs (9 k-points, cell with vacuum): from 28 s (24 atoms, 5 steps) to 52 s (32 atoms, 5 steps) on 16 vCPUs (AMD EPYC), summing to 5.3 min.", "r²SCAN+rVV10 single point with band energies, 4 runs (32 atoms, 12 k-points, bands at 20 k-points, cell with vacuum): 64 to 75 s each on 16 vCPUs (AMD EPYC), summing to 4.6 min.", "r²SCAN+rVV10 single point with band energies, 2 runs (8 atoms, bands at 1 k-point): 11 s (32 k-points) and 12 s (50 k-points) on 4 vCPUs (AMD EPYC).", "HSE06 single point with band energies (8 atoms, 50 k-points, bands at 3 k-points): 53 s on 16 vCPUs (AMD EPYC).", "HSE06 single point, 4 runs (24 atoms, 4 k-points, cell with vacuum): 5.4 to 6.7 min each on 16 vCPUs (AMD EPYC), summing to 25 min.", "Together these used 13 vCPU-hours.", "These runs were for 4 cuts of its faces together."]}}